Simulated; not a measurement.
{"formula": "Cs2KBi2Cl9", "space_group": "P321", "property": "effective masses", "method": {"name": "r²SCAN+rVV10 without spin–orbit coupling or phonons, as the bare bands' conductivity masses, averaged over each edge's carriers at 300 K", "program": "The DFT code and BoltzTraP2 26.3.1", "known_error": "Without spin–orbit coupling, masses in compounds of Tl, Pb, Bi, Po or At can be far off, and in our tests on two lead chalcogenides were about four times the measured ones or more."}, "notes": ["A carrier's mass is the harmonic mean over directions.", "The distance to the next band is the least at one k-point, among the states within 0.1 eV of the edge.", "Spin–orbit coupling on its heavy atoms can change the masses markedly.", "Coordinates of k are in the reciprocal axes of the conventional cell.", "The remaining notes are on the crystal's structure and ground state.", "Without spin–orbit coupling, the gap in r²SCAN+rVV10 of a compound of Pb, Bi or Po can be far wider than the real one, as it is in PbTe and Bi₂Te₃.", "With spin–orbit coupling a gap in r²SCAN+rVV10 is usually too narrow, so it needn't be nearer the real one than the gap without."], "caution": "Some of these results are doubtful; see the notes after them.", "structure": {"cell": {"a": 7.504, "c": 9.363}, "sites": [["Cs", "2d", "1/3", "2/3", 0.3421], ["K", "1a", 0, 0, 0], ["Bi", "2d", "1/3", "2/3", 0.8132], ["Cl", "3e", 0.423, 0, 0], ["Cl", "6g", 0.1456, 0.8123, 0.6642]], "relaxed_in": "r²SCAN+rVV10", "starting_structure": "a calculated one, made by putting other elements into a structure from the Materials Project or the Crystallography Open Database and relaxing it with the learned potential PET-OMat"}, "values": {"electron_mass_mₑ": 0.9, "electron_masses_by_direction_mₑ": {"in the ab plane": 0.83, "along c": 1.1}, "electron_density_of_states_mass_mₑ": 1.4, "effective_density_of_conduction_states_at_300_K_per_cm3": 4.2e+19, "conduction_bottom_at": "Γ", "distance_to_the_next_conduction_band_eV": 0.0, "hole_mass_mₑ": 1.6, "hole_masses_by_direction_mₑ": {"in the ab plane": 3.3, "along c": 0.82}, "hole_density_of_states_mass_mₑ": 3.1, "effective_density_of_valence_states_at_300_K_per_cm3": 1.4e+20, "valence_top_at": "Γ", "distance_to_the_next_valence_band_eV": 0.73}, "ground_state": {"method": "r²SCAN+rVV10", "program": "dft", "energy_above_hull_meV_per_atom": 28, "magnetic_order": "none"}, "notes_on_the_results": {"notes": ["With spin–orbit coupling the conduction bottom is at a point near k = (0.04, 0, 0.5), so the electrons' masses may differ from these."]}, "run_times": {"this_property": ["r²SCAN+rVV10 single point with band energies, 5 runs (14 atoms, 18 k-points): from 4 s (bands at 24 k-points) to 36 s (bands at 320 k-points) on 16 vCPUs, summing to 83 s.", "r²SCAN+rVV10 single point with band energies, 2 runs (14 atoms, 18 k-points): 10 s (bands at 1 k-point) and 20 s (bands at 13 k-points) on 4 vCPUs (Intel Xeon).", "BoltzTraP2, band interpolation and Boltzmann transport (14 atoms, 5 bands, 390 irreducible k-points): 9 s on 4 vCPUs (AMD EPYC).", "Together these used 25 vCPU-minutes."]}}